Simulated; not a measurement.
{"material": "amorphous SiO₂/largely crystalline HfO₂ with an oxide layer of 75% Pr and 25% Sc", "family": "dipole layers between amorphous silica and largely crystalline hafnia", "design": {"dopant": "Pr", "codopant": "Sc", "share": 25}, "added_cations_1e14_per_cm2": {"Pr": 5.44, "Sc": 1.81}, "method": "Learned potentials made this structure. NEP89 quenched the two films, and PET-MAD relaxed them, and then, with every mass set to 25 u, melted the middle of the stack at 5000 K, held it at 3200 K for 4.5 ps, cooled it to 1400 K in 9 ps and then to 100 K, and relaxed it. r²SCAN in our DFT code at 500 eV (PAW, Γ point, dipole correction) then relaxed it for up to 12 steps, towards 0.12 eV/Å. Atoms tagged 0 stayed where the potentials put them, and those tagged 2 moved as one body. The undoped stacks' and crystalline oxides' values were calculated beforehand in our DFT code, with the same PAW files. A threshold shift is the vacuum step of a blank, which is the same stack with a layer of HfO₂, less this stack's. The learned potential is poor for open 4f shells, so it melted La in place of Pr, and only the DFT relaxation tells the two apart. There Pr is trivalent, with its 4f electrons held in the core, so their levels are left out of the gap.", "check_against_measurements": "This method missed its check: for six elements, differences between mean shifts were 0.32 V off, where 0.25 was allowed and predicting no change gives 0.44. That supports a large change's direction, and not its size. The other quantities are unchecked. No measured shift was compared for Pr. Measured with Sc alone, in other stacks: −0.05 V for a whole film of its oxide, with fixed charge taken out (Adachi et al., ECS Transactions 11(4), 157, 2007).", "limits": "There is no silicon channel, gate metal or fixed charge, and the layer was put at the interface by hand. The potentials have no explicit long-range electrostatics. PET-MAD's energies favour large dipoles more than r²SCAN's do, so it probably exaggerates differences between layers. The slab's free faces can set its gap. The melt's height is fixed by an assumed volume for each oxide, which the added thickness mostly repeats.", "note": "This is one small glass. Its step scatters from glass to glass by 0.6 to 1.2 V, depending on the layer, so only the mean of many is a prediction. A state's shares are as our DFT code divides it among the atoms, and another division would give other shares.", "caution": "Some of these results are doubtful; see the notes after them.", "zero_of_the_shifts": "The blank only adds HfO₂ to HfO₂, which should shift nothing, yet its vacuum step lies 0.26 ± 0.05 V from that of the stack with no layer, for an unknown cause. So the zero of these shifts is unsure by about that much, and those from the blank were mostly more negative than the measured ones.", "threshold_shift_of_all_cells_V": {"mean": -0.651, "standard_error": 0.072, "cells": 128, "mean_from_the_stack_with_no_layer": -0.387}, "r2SCAN": {"vacuum_step_hafnia_less_silica_eV": -0.614, "slab_gap_eV": 3.963, "highest_filled_state_shares": {"O": 0.94, "Si": 0.0, "Hf": 0.05, "Sc": 0.0, "Pr": 0.0}, "lowest_empty_state_shares": {"O": 0.49, "Si": 0.03, "Hf": 0.18, "Sc": 0.1, "Pr": 0.21}, "threshold_shift_V": -0.615, "largest_force_left_eV_per_angstrom": 1.094, "dopants": {"Pr": {"effective_coordination_number": 5.44, "oxygen_bond_angstrom": 2.424, "share_of_its_oxygens_on_Si": 0.32, "share_of_its_oxygens_on_Hf": 0.68}, "Sc": {"effective_coordination_number": 5.17, "oxygen_bond_angstrom": 2.09, "share_of_its_oxygens_on_Si": 0.0, "share_of_its_oxygens_on_Hf": 0.8}}, "Si_O_Si_bridges": 46, "oxygens_on_one_Si": 5, "O_O_bonds": 0}, "structure_from_the_learned_potentials": {"cell_angstrom": [10.5, 10.5, 29.0], "elements": "O Si O O Si Si O O O O O Si O Si O Si O O Si O O O O Si Si O Si O Si O Si O O O Si Si O O Si O O O Si O Si O Si Si Si O O O Si Si O O O Si O O O O O O O Si O O O O O O O O O Hf Hf O O O O O O O O Hf O O O O O O O Hf O O O O O O Hf Hf O O O O Hf O Hf Hf O O O Hf Hf O O O O Hf O O O Hf O Hf O O O Hf Hf Hf O Hf O Hf O Hf Hf Hf Hf O O Hf Sc O Pr O O Sc Pr Pr O O Pr O O Pr O O O O Pr O", "tags": "10000011001001100010110110111100101010111001000100110000111000100000101021221112222212211222121221111221111112211112122111212222222222111122111111111111111111111111", "positions_angstrom": [[8.4, 9.378, 9.501], [5.124, 1.172, 6.088], [5.323, 3.706, 8.426], [8.865, 1.651, 5.791], [7.66, 2.62, 6.31], [10.136, 1.412, 6.761], [7.888, 1.261, 12.454], [3.95, 0.354, 10.171], [8.237, 4.099, 6.057], [4.528, 6.225, 8.432], [2.416, 8.166, 12.674], [8.641, 9.618, 7.918], [7.549, 8.554, 5.066], [4.643, 1.437, 11.091], [5.328, 6.198, 14.059], [0.167, 6.698, 8.452], [8.772, 8.165, 7.216], [3.753, 8.69, 8.893], [2.886, 9.99, 9.32], [9.89, 0.076, 7.639], [10.158, 4.299, 10.406], [5.239, 0.882, 12.498], [0.75, 8.021, 7.656], [9.868, 7.255, 11.434], [1.465, 9.301, 12.036], [2.434, 0.303, 7.952], [7.384, 8.56, 10.449], [8.21, 7.393, 11.288], [2.414, 3.402, 10.686], [3.225, 4.356, 9.718], [5.025, 7.752, 8.476], [9.002, 6.321, 5.247], [5.95, 1.918, 10.207], [10.246, 2.674, 7.789], [8.481, 2.593, 11.689], [6.013, 2.256, 8.623], [9.912, 2.859, 12.495], [3.163, 4.462, 7.028], [10.268, 2.938, 9.505], [1.802, 4.431, 11.769], [6.782, 9.483, 11.612], [3.552, 1.296, 5.708], [1.809, 5.321, 6.726], [3.54, 2.539, 11.49], [9.44, 5.14, 6.276], [1.423, 5.681, 8.279], [2.34, 0.419, 6.342], [0.235, 4.353, 12.313], [8.935, 7.883, 5.607], [7.305, 10.165, 7.193], [1.746, 9.604, 10.41], [7.557, 3.836, 12.163], [4.047, 4.688, 8.42], [1.264, 8.144, 6.106], [5.156, 1.198, 7.726], [0.493, 4.634, 6.006], [6.204, 7.874, 9.601], [6.712, 0.19, 12.678], [8.979, 2.115, 10.185], [9.471, 5.82, 7.753], [0.996, 1.225, 5.936], [10.416, 8.448, 5.203], [10.066, 5.93, 12.394], [2.024, 6.709, 5.86], [6.22, 2.295, 5.598], [6.49, 9.203, 6.145], [7.465, 2.416, 7.914], [5.609, 8.139, 7.0], [10.408, 7.11, 9.948], [2.268, 9.375, 5.819], [1.312, 2.45, 9.947], [5.518, 10.246, 5.41], [4.4, 5.039, 23.884], [3.08, 4.779, 15.966], [6.884, 10.288, 22.116], [8.359, 3.288, 23.503], [9.684, 6.839, 19.739], [7.619, 10.446, 17.336], [0.267, 5.181, 20.33], [1.634, 3.285, 22.117], [4.402, 8.537, 23.881], [6.881, 3.289, 22.121], [9.606, 3.297, 21.916], [4.402, 1.538, 23.881], [0.279, 8.517, 20.279], [5.769, 5.039, 22.411], [4.359, 10.29, 21.924], [9.189, 0.82, 15.164], [0.248, 0.17, 18.002], [1.634, 6.785, 22.12], [1.96, 1.533, 23.931], [9.654, 1.54, 23.869], [0.763, 4.172, 13.914], [0.52, 5.035, 22.402], [0.451, 3.284, 17.537], [7.214, 8.539, 23.932], [1.959, 5.033, 23.933], [0.37, 1.518, 20.227], [8.852, 7.886, 14.547], [8.19, 1.153, 19.646], [1.548, 1.658, 18.052], [0.524, 8.534, 22.4], [4.355, 6.79, 21.925], [2.987, 1.25, 19.516], [3.049, 8.6, 19.668], [5.479, 1.486, 20.276], [4.167, 10.132, 19.885], [2.825, 3.511, 18.348], [8.181, 9.53, 15.55], [0.524, 1.534, 22.4], [7.214, 1.537, 23.931], [8.045, 5.53, 19.399], [5.728, 1.863, 16.117], [9.759, 10.266, 19.707], [4.022, 3.013, 19.898], [1.96, 8.536, 23.931], [5.149, 4.957, 20.127], [6.883, 6.788, 22.121], [1.636, 10.286, 22.114], [1.632, 5.132, 17.4], [6.717, 10.151, 14.201], [10.287, 6.088, 17.925], [9.652, 5.04, 23.877], [6.43, 4.858, 18.444], [9.654, 8.536, 23.872], [8.36, 6.786, 23.504], [4.354, 3.293, 21.926], [9.607, 6.789, 21.915], [7.212, 5.038, 23.934], [3.105, 3.284, 23.51], [8.36, 10.286, 23.501], [5.771, 1.537, 22.409], [9.61, 10.289, 21.915], [3.106, 10.284, 23.507], [3.658, 7.967, 15.622], [6.668, 1.403, 18.42], [2.662, 1.521, 16.352], [6.854, 8.628, 18.27], [3.106, 6.784, 23.51], [5.772, 8.538, 22.409], [4.148, 6.953, 19.759], [8.356, 8.621, 19.582], [2.79, 6.118, 18.643], [9.508, 6.594, 16.004], [4.195, 3.244, 16.63], [5.653, 6.849, 18.233], [7.709, 2.801, 15.489], [1.418, 0.171, 12.923], [6.255, 8.497, 16.166], [5.139, 6.716, 15.969], [2.521, 6.299, 14.022], [9.467, 3.382, 19.525], [0.963, 6.365, 15.743], [7.714, 3.148, 17.822], [4.574, 10.028, 15.669], [10.44, 8.614, 12.05], [5.311, 3.056, 18.411], [0.749, 1.76, 14.346], [8.549, 8.021, 17.088], [5.271, 10.208, 18.169], [8.394, 5.108, 15.261], [5.787, 4.757, 16.542], [7.362, 5.939, 13.247], [5.616, 8.56, 20.217]]}, "structure_after_r2SCAN": {"cell_angstrom": [10.5, 10.5, 29.0], "elements": "O Si O O Si Si O O O O O Si O Si O Si O O Si O O O O Si Si O Si O Si O Si O O O Si Si O O Si O O O Si O Si O Si Si Si O O O Si Si O O O Si O O O O O O O Si O O O O O O O O O Hf Hf O O O O O O O O Hf O O O O O O O Hf O O O O O O Hf Hf O O O O Hf O Hf Hf O O O Hf Hf O O O O Hf O O O Hf O Hf O O O Hf Hf Hf O Hf O Hf O Hf Hf Hf Hf O O Hf Sc O Pr O O Sc Pr Pr O O Pr O O Pr O O O O Pr O", "tags": "10000011001001100010110110111100101010111001000100110000111000100000101021221112222212211222121221111221111112211112122111212222222222111122111111111111111111111111", "positions_angstrom": [[8.416, 9.405, 9.492], [5.124, 1.172, 6.088], [5.323, 3.706, 8.426], [8.865, 1.651, 5.791], [7.66, 2.62, 6.31], [10.136, 1.412, 6.761], [7.956, 1.01, 12.265], [3.923, 0.36, 10.19], [8.237, 4.099, 6.057], [4.528, 6.225, 8.432], [2.474, 8.157, 12.518], [8.641, 9.618, 7.918], [7.549, 8.554, 5.066], [4.644, 1.435, 11.089], [5.195, 5.889, 13.417], [0.167, 6.698, 8.452], [8.772, 8.165, 7.216], [3.753, 8.69, 8.893], [2.884, 9.992, 9.309], [9.89, 0.076, 7.639], [10.112, 4.207, 10.354], [5.279, 0.902, 12.506], [0.75, 8.021, 7.656], [9.84, 7.335, 11.412], [1.515, 9.318, 11.964], [2.434, 0.303, 7.952], [7.35, 8.56, 10.335], [8.187, 7.524, 11.286], [2.416, 3.403, 10.718], [3.208, 4.409, 9.758], [5.025, 7.752, 8.476], [9.002, 6.321, 5.247], [5.953, 1.885, 10.19], [10.246, 2.674, 7.789], [8.568, 2.319, 11.517], [6.013, 2.256, 8.623], [9.952, 2.66, 12.352], [3.163, 4.462, 7.028], [10.337, 2.856, 9.459], [1.667, 4.231, 11.913], [6.45, 9.518, 11.26], [3.552, 1.296, 5.708], [1.809, 5.321, 6.726], [3.597, 2.584, 11.484], [9.44, 5.14, 6.276], [1.423, 5.681, 8.279], [2.34, 0.419, 6.342], [0.031, 4.323, 12.283], [8.935, 7.883, 5.607], [7.305, 10.165, 7.193], [1.713, 9.6, 10.328], [7.554, 3.508, 11.913], [4.047, 4.688, 8.42], [1.264, 8.144, 6.106], [5.156, 1.198, 7.726], [0.493, 4.634, 6.006], [6.291, 7.709, 9.49], [6.695, 0.039, 12.496], [9.11, 1.9, 10.039], [9.471, 5.82, 7.753], [0.996, 1.225, 5.936], [10.416, 8.448, 5.203], [9.925, 5.91, 12.199], [2.024, 6.709, 5.86], [6.22, 2.295, 5.598], [6.49, 9.203, 6.145], [7.465, 2.416, 7.914], [5.609, 8.139, 7.0], [10.343, 7.126, 9.919], [2.268, 9.375, 5.819], [1.393, 2.443, 9.888], [5.518, 10.246, 5.41], [4.333, 4.515, 23.048], [2.692, 3.742, 15.063], [6.818, 9.764, 21.28], [8.293, 2.765, 22.667], [9.592, 6.338, 18.823], [7.945, 9.768, 17.171], [0.267, 4.738, 19.493], [1.568, 2.761, 21.281], [4.336, 8.013, 23.044], [6.815, 2.766, 21.284], [9.54, 2.773, 21.08], [4.336, 1.014, 23.045], [0.193, 7.99, 19.388], [5.703, 4.515, 21.574], [4.293, 9.766, 21.087], [9.119, 0.651, 14.822], [0.204, -0.566, 17.178], [1.568, 6.261, 21.283], [1.893, 1.009, 23.095], [9.588, 1.017, 23.033], [0.106, 4.346, 13.964], [0.454, 4.512, 21.566], [0.439, 2.423, 16.601], [7.147, 8.016, 23.096], [1.892, 4.509, 23.096], [0.346, 0.974, 19.306], [9.153, 7.71, 14.22], [8.19, 0.873, 19.007], [1.45, 0.905, 17.491], [0.458, 8.01, 21.564], [4.289, 6.267, 21.089], [2.973, 0.678, 18.865], [3.034, 8.068, 18.734], [5.464, 0.935, 19.472], [4.155, 9.58, 19.068], [2.663, 2.902, 17.675], [8.399, 9.222, 15.197], [0.458, 1.011, 21.563], [7.148, 1.014, 23.094], [7.95, 4.991, 18.718], [5.787, 1.277, 15.504], [9.522, 9.705, 18.823], [3.947, 2.475, 19.118], [1.893, 8.013, 23.095], [5.089, 4.424, 19.355], [6.817, 6.264, 21.285], [1.57, 9.762, 21.278], [1.582, 4.478, 16.646], [6.84, 9.763, 13.876], [10.118, 4.961, 17.078], [9.586, 4.517, 23.04], [6.364, 4.312, 17.711], [9.588, 8.013, 23.036], [8.294, 6.263, 22.668], [4.288, 2.77, 21.09], [9.541, 6.266, 21.079], [7.146, 4.514, 23.098], [3.038, 2.76, 22.674], [8.294, 9.763, 22.665], [5.705, 1.014, 21.573], [9.544, 9.765, 21.079], [3.04, 9.761, 22.671], [3.882, 7.434, 15.24], [6.696, 0.919, 17.753], [2.839, 0.801, 15.829], [6.888, 7.999, 17.765], [3.04, 6.26, 22.674], [5.706, 8.015, 21.573], [4.062, 6.393, 18.942], [8.215, 8.052, 19.191], [2.831, 5.457, 17.802], [9.677, 6.048, 15.344], [4.094, 2.592, 15.912], [5.653, 6.305, 17.518], [7.583, 2.573, 14.767], [1.558, 0.17, 12.827], [6.603, 8.038, 15.643], [5.466, 6.337, 15.361], [2.709, 6.19, 13.694], [9.493, 2.958, 18.645], [1.206, 6.195, 15.465], [7.661, 2.706, 17.09], [4.555, 9.658, 15.145], [10.482, 8.658, 11.993], [5.25, 2.507, 17.662], [0.77, 1.758, 14.318], [8.82, 7.197, 16.875], [5.382, 9.689, 17.435], [7.97, 4.987, 14.671], [5.557, 4.236, 15.826], [7.26, 5.668, 12.638], [5.536, 8.004, 19.448]]}, "notes_on_the_results": {"known_limit": "Where our DFT code holds a lanthanide's 4f shell in the core, it uses pslibrary's PAW files with an added f projector. That projector was set by agreement with VASP, so a repeat in VASP isn't wholly independent. "}, "run_times": ["melt and quench of 2 cells with the learned potential PET-MAD, 64 runs (164 atoms): 2,229 to 6,141 s each on 4 vCPUs (AMD EPYC, Intel Xeon).", "r²SCAN relaxation in our DFT code, 128 runs (164 atoms): 141 to 1,591 s each on 16 vCPUs (AMD EPYC, Intel Xeon).", "HSE06 single point in our DFT code, 4 runs (164 atoms): 401 to 1,098 s each on 16 vCPUs (AMD EPYC, Intel Xeon)."]}